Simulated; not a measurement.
{"series": "Competing phases: rutile TiO₂ with 2 Y for Ti in 8 formula units, made neutral, in the lowest arrangement found, stress-free", "what_changes": "what makes it neutral", "about": "These values are gathered from the members' own records, and the series may have further members that aren't given here. A pair of members is compared in the methods that have both. The methods disagree on it if two put it in opposite orders, each by more than any stated margin, and it's otherwise too close to tell if one is within that margin. Signs are counted likewise. A percentage is null where the mean size is within the margin. Agreement between methods doesn't show that they're right.", "quantities": [{"quantity": "the anatase phase's energy over the rutile one's, in meV per formula unit"}, {"quantity": "the α-PbO₂-type phase's energy over the rutile one's, in meV per formula unit", "methods_and_checks": ["DFT in VASP at 0 K, in small ordered cells, from structures that the learned potential PET-MAD proposed. Each functional has its own relaxations, but for HSE06, which is on the r²SCAN+rVV10 structures. Of the checks against measurements that bear on such cells, r²SCAN+rVV10 passed none and missed 1, as the members' records say. A doped cell is one arrangement in one shape of cell, either of which can decide the sign of a change. Every method here puts undoped anatase, brookite and α-PbO₂-type TiO₂ below rutile, though all three are measured to lie above it."], "members": [{"member": "1 Mo for Ti", "note": "As the cell repeats, its added Mo and Y atoms form endless rows of sites under 4.7 Å apart. The α-PbO₂-type cell is partly rebuilt, since its framework has 4 bonds that the ideal phase lacks.", "PBEsol": -175.8, "HSE06": -136.0}, {"member": "1 O vacancy", "note": "As the cell repeats, its added Y atoms form endless sheets of sites under 4.7 Å apart. The α-PbO₂-type cell ends in another form in PBEsol than in the LDA, so their values are for different structures, in which some distances differ by about 0.6 Å or more, even at one volume. From some starts the learned potential relaxed the α-PbO₂-type cell into another structure, which it put about 109 meV per formula unit lower, so that cell is probably only metastable. The α-PbO₂-type cell is partly rebuilt, since in r²SCAN+rVV10, PBEsol and the LDA its framework has 4 bonds that the ideal phase lacks.", "PBEsol": -84.6, "HSE06": -55.7}, {"member": "1 W for Ti", "note": "As the cell repeats, its added W and Y atoms form endless rows of sites under 4.7 Å apart. The α-PbO₂-type cell is partly rebuilt, since its framework has 4 bonds that the ideal phase lacks.", "PBEsol": -202.3, "HSE06": -173.1}, {"member": "2 Cl for O", "note": "As the cell repeats, its added Y atoms form endless sheets of sites under 4.7 Å apart. From some starts the learned potential relaxed the α-PbO₂-type cell into another structure, which it put about 39 meV per formula unit lower, so that cell is probably only metastable. The α-PbO₂-type cell is partly rebuilt, since its framework has 4 bonds that the ideal phase lacks.", "PBEsol": -70.4, "HSE06": -86.8}, {"member": "2 F for O", "note": "As the cell repeats, its added Y atoms form endless sheets of sites under 4.7 Å apart, with the arrangement that is lowest in r²SCAN+rVV10 and the LDA. The rutile cell ends in another form in PBEsol than in r²SCAN+rVV10 and the LDA, so their values are for different structures, in which some distances differ by about 1.8 Å or more, even at one volume. The rutile cell is partly rebuilt, since in PBEsol its framework has 2 bonds that the ideal phase lacks. The α-PbO₂-type cell is partly rebuilt, since its framework has 4 bonds that the ideal phase lacks.", "PBEsol": -167.4, "HSE06": -153.3}], "agreement": {"margin": 1.5, "all methods": {"on_each_member's_sign": {"agree": 5, "disagree": 0}, "on_each_pair's_order": {"agree": 8, "disagree": 2}}}}]}